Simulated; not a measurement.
{"formula": "BaSr3Zn2", "space_group": "P4mm", "property": "orbital make-up of the electronic states", "method": {"name": "r²SCAN, with Löwdin's projections of the states", "program": "our DFT code", "known_error": "In our tests on 61 crystals, our DFT code and VASP agreed within 0.05 eV on a centre and 1 point on a share nine times in ten, but another choice of orbitals often changes a share by 10 to 60% of itself, and typically moves a centre by 0.1 eV, or by 0.3 for an early metal's d and 0.7 for a metal's p."}, "notes": ["Our DFT code projects the states on free atoms' orbitals, made orthogonal by Löwdin's method, and our own script averages over energy, so counts and shares are approximate.", "A shell's centre is the mean energy of the middle 80% of its filled states, over all its element's atoms, and its marks are the means around their 10% and 90% points. Its count includes its share of the bonds, so a formally empty shell has one too.", "In our tests against measurement (in arXiv:1505.05245 and arXiv:2007.11150), r²SCAN put the d states of Zn and Cd 1.6 to 3.2 eV too high.", "Energies are from the Fermi level, and states are counted down to −17 eV. A shell may have gaps between its marks, so its centre is a mean and needn't be a level. Weight in a distant band can pull a mark far out, and the centre too.", "Densities of states are of both spins, and are converged to about 5%, except beside narrow peaks and in dips. Those at the Fermi level are averaged over about 0.1 eV, so beside a steep edge they take in its tail.", "The rest of the states lies in shells that aren't named, such as most elements' outer s, or in no orbital, as between the atoms. Most metals' empty p shells aren't projected on, so their neighbours' counts and shares take in part of that weight.", "The empty d shells of Ba and Sr are projected on for the shares, and not for the counts.", "The d shells of Ba and Sr are wide enough to take in part of the neighbours' states, so their weight at the Fermi level can be too high.", "These states are calculated without spin–orbit coupling, which would split Ba 5p."], "values": {"filled_shells": {"Ba 5p": {"electrons_per_atom": 6.0, "centre_eV": -14.35, "lower_mark_eV": -14.6, "upper_mark_eV": -14.1}, "Zn 3d": {"electrons_per_atom": 10.0, "centre_eV": -7.12, "lower_mark_eV": -7.2, "upper_mark_eV": -7.1}}, "states_at_the_fermi_level_per_eV_per_atom": 0.57, "mean_states_per_eV_per_atom_in_ranges_from_the_fermi_level": {"−1.5 to 0 eV": 0.74, "−0.3 to 0 eV": 0.91, "0 to 0.3 eV": 0.56, "0 to 1.5 eV": 0.94}, "shares_at_the_fermi_level_percent": {"Sr 4d": 52, "Ba 5d": 21, "the rest": 27}, "states_at_the_fermi_level_per_eV_per_atom_of_its_element": {"Ba 5d": 0.7, "Sr 4d": 0.59, "Zn 3d": 0.005}}, "structure": {"cell": {"a": 4.008, "c": 14.642}, "sites": [["Ba", "1a", 0, 0, 0], ["Sr", "1a", 0, 0, 0.2596], ["Sr", "1b", 0.5, 0.5, 0.4947], ["Sr", "1b", 0.5, 0.5, 0.7486], ["Zn", "1a", 0, 0, 0.6218], ["Zn", "1b", 0.5, 0.5, 0.1376]], "relaxed_in": "r²SCAN", "starting_structure": "a calculated one from the Open Quantum Materials Database"}, "ground_state": {"method": "r²SCAN", "program": "our DFT code", "energy_above_hull_meV_per_atom": null, "magnetic_order": "ferrimagnetic"}, "notes_on_the_results": {"notes": ["Within 1.5 eV of the Fermi level the density of states, per eV and atom and averaged over about 0.1 eV, is highest (1.42) at +1.40 eV. Within 1.5 eV of the Fermi level it is lowest (0.46) at −1.10 eV.", "The remaining notes are on the crystal's structure and ground state.", "The spin density's absolute value adds up to 1.10 μB per formula unit, and the moments within atomic spheres, without their signs, to 0.14. Before it's relaxed, this state lies 3.6 meV per atom below the one without spin, and 3.5 on a finer k-mesh. DFT often gives a metal weak moments that the real one lacks, so this one's may not be real.", "The lowest antiferromagnetic state lies 1.6 meV per atom above this one, with the full k-points and before either is relaxed.", "The energy above the hull has no value, since the competing phases weren't searched for spins that no one atom holds, which could lower them too."]}, "run_times": {"this_property": ["Our DFT code, r²SCAN single point with density of states, 2 runs (6 atoms, 243 k-points, 1,280-point k-mesh for the density of states, spin-polarised): 4.3 to 7.9 min each on 4 vCPUs (Intel Xeon).", "Our DFT code, r²SCAN single point with density of states, 2 runs (6 atoms, 243 k-points, 1,280-point k-mesh for the density of states, spin-polarised): 94 s to 1.7 min each on 16 vCPUs (Intel Xeon).", "Together these used 1.7 vCPU-hours.", "Of these, the runs added for the analysis of the shells (methods run: r²SCAN) used 57 vCPU-minutes.", "Of these, the runs added for the analysis of the Fermi level (methods run: r²SCAN) used 45 vCPU-minutes.", "A calculation may also rest on runs that weren't added for it."]}}